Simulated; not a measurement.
{"formula": "BaTb2S4", "space_group": "Pnma", "property": "Bader charges", "method": {"name": "r²SCAN+rVV10, with Bader's analysis of the density", "program": "our DFT code", "known_error": "In our tests on ten compounds of lanthanides with 4f in the core, our DFT code's charge on the lanthanide was 0.03 to 0.08 e higher than VASP's, and no other element's differed by more."}, "notes": ["A Bader charge is not an oxidation state: in a salt it's usually smaller, and in an alloy it also counts how the atoms share the space.", "Our own script averages the atoms' charges, and gives any maximum of the density on a bond between two like atoms of a non-metal or metalloid to those atoms.", "The remaining notes are on the crystal's structure and ground state.", "Tb is calculated as trivalent, with its 4f electrons held in the core, so their moment and levels are left out. Its PAW file is pslibrary's, regenerated with an added f projector that was set by agreement with VASP.", "The gap in r²SCAN+rVV10 is usually too narrow, but the 4f levels that are left out, above all Pr's and Tb's, can really lie inside a wide gap, and make the real one narrower still."], "values": {"mean_charges_e": {"Ba": 1.48, "Tb": 1.97, "S": -1.35}, "mean_basin_volumes_Å3": {"Ba": 25.7, "Tb": 16.2, "S": 30.3}}, "structure": {"cell": {"a": 12.22, "b": 4.044, "c": 14.525}, "sites": [["Ba", "4c", 0.2432, 0.25, 0.1614], ["Tb", "4c", 0.0697, 0.25, 0.392], ["Tb", "4c", 0.0781, 0.25, 0.8979], ["S", "4c", 0.0808, 0.25, 0.5781], ["S", "4c", 0.2916, 0.25, 0.8345], ["S", "4c", 0.3737, 0.25, 0.5229], ["S", "4c", 0.4791, 0.25, 0.2827]], "relaxed_in": "r²SCAN+rVV10", "starting_structure": "a calculated one from the Materials Project"}, "ground_state": {"method": "r²SCAN+rVV10", "program": "our DFT code", "energy_above_hull_meV_per_atom": 0, "magnetic_order_without_4f_moments": "none"}, "run_times": {"this_property": ["Our DFT code, r²SCAN+rVV10 single point with Bader charges (28 atoms, 81 k-points): 34 s on 16 vCPUs (AMD EPYC)."]}}